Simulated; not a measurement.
{"formula": "Ti3Sb", "space_group": "Cmcm", "property": "altermagnetism and spin splitting", "method": {"name": "r²SCAN", "program": "dft", "known_error": "Its classing of a given order agreed with a second analysis for all 137 antiferromagnets in our tests, so it is as sure as the calculated order and structure."}, "notes": ["The values leave out spin–orbit coupling.", "The remaining notes are on the crystal's structure and ground state.", "r²SCAN can give a metal moments that are too large, or that the real one lacks, and can choose the wrong order."], "caution": "The crystal's structure or ground state is in some doubt; see the notes after the results.", "values": {"is_altermagnet": false, "largest_spin_moment_within_a_sphere_μB": 0.66}, "structure": {"cell": {"a": 6.167, "b": 9.71, "c": 4.737}, "sites": [["Ti", "4c", 0, 0.1313, 0.25], ["Ti", "8g", 0.2359, 0.4053, 0.25], ["Sb", "4c", 0, 0.6681, 0.25]], "relaxed_in": "r²SCAN", "starting_structure": "a calculated one from the Open Quantum Materials Database"}, "ground_state": {"method": "r²SCAN", "program": "dft", "energy_above_hull_meV_per_atom": 20, "magnetic_order": "antiferromagnetic"}, "notes_on_the_results": {"notes": ["In the calculated order, spins are parallel out to 2.90 Å, and opposed in all of the Ti1–Ti2 pairs at 3.03 Å and in none of the Ti1–Ti1 pairs at 3.48 Å. That leaves out the Ti atoms with smaller moments. An element's sites are numbered as they come in the structure. The real crystal's pattern can be another.", "It isn't an altermagnet, since a translation takes one spin's atoms to the other's, which makes the two spins' bands the same at every k-point. None of the orders that were searched is one.", "The remaining notes are on the crystal's structure and ground state.", "The crystal lies 20 meV per atom above another structure of this formula, a measured one (COD 1531827) in space group Pm-3n.", "In its magnetic order, a distortion strains the crystal by up to 1.2% and shifts atoms by up to 0.04 Å, which is averaged out in the structure that is given."]}}